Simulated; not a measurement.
{"subject": "α-Ga₂O₃ with Hf on 1.56% of the Ga sites (6.5×10²⁰ cm⁻³)", "series": ["Dopants on 1.56% of the Ga sites of α-Ga₂O₃ (6.5×10²⁰ cm⁻³)", "Hf on Ga in α-Ga₂O₃"], "host": {"name": "α-Ga₂O₃", "space_group": "R-3c", "conventional_vectors_ang": {"a": [4.986, 0.0, 0.0], "b": [-2.493, 4.318, 0.0], "c": [0.0, 0.0, 13.444]}, "about": "Its lattice was relaxed beforehand in our DFT code, with r²SCAN.", "conduction_edge_at": "Γ", "valence_edge_at": "0.45 of the way from Γ to X"}, "cell": {"about": "One neutral dopant in a periodic cell with the undoped lattice, so the dopants form an ordered array, all of them substitutional, with no pairs, clusters or compensating defects. It doesn't show whether so much can be dissolved, or how much of it would be active in a real sample. In particular, one neutral dopant can't form a negative DX centre by taking another's electron.", "formula": "Ga63O96Hf", "nearest_dopants_apart_ang": 12.4, "vectors_ang": [[9.971, 5.757, 4.481], [-9.971, 5.757, 4.481], [0.0, -11.514, 4.481]]}, "structure": {"method": "r²SCAN in VASP 6.6.1 (our patched build), on a k-mesh of 3×3×3, through Γ, with our own optimiser. PBEsol first relaxed 6 starts with no symmetry in a cell of 80 atoms: the dopant on its site, with its neighbours moved out or in, with a bond broken in either of two ways, and shaken. r²SCAN then relaxed the lowest few there, each with the symmetry that it nearly had, and the best once more with no symmetry and a bond stretched. The lowest, and up to three others that might be lower at this concentration, were then relaxed in this cell. A form with less symmetry is taken only if it's lower by about 0.03 eV. In r²SCAN, a dopant whose valence differs from the replaced atom's began with a moment, and unless one is given lost it, or was lower without it. A hybrid's own relaxation, which wasn't run, might trap a carrier that this leaves free.", "site": "Ga site, beside 6 O", "point_group": "3", "keeps_the_site's_symmetry": true, "dopant's_move_ang": 0.02, "bonds_ang": ["O 1.991", "O 1.991", "O 1.991", "O 2.123", "O 2.123", "O 2.123"], "the_replaced_atom's_bonds_ang": ["O 1.927", "O 1.927", "O 1.927", "O 2.071", "O 2.071", "O 2.071"], "atoms_near_the_dopant_ang": ["Hf 0.000 0.000 0.000", "O -1.802 0.108 -0.840", "O 0.994 1.506 -0.840", "O 0.807 -1.614 -0.840", "O -0.745 -1.349 1.460", "O -0.796 1.319 1.461", "O 1.540 0.030 1.461", "Ga 0.000 0.000 2.948", "Ga -2.559 1.478 0.627", "Ga -0.001 -2.955 0.627", "Ga 2.560 1.477 0.627", "O -1.497 -2.874 -0.800", "O -1.740 2.733 -0.800", "O 3.237 0.140 -0.800", "Ga -2.523 -1.481 -1.673", "Ga -0.021 2.925 -1.673", "Ga 2.544 -1.444 -1.673", "O 1.735 -0.118 -3.040", "O -0.970 -1.444 -3.040", "O -0.765 1.562 -3.040", "Ga 2.510 1.462 -2.246", "Ga 0.011 -2.904 -2.246", "Ga -2.521 1.442 -2.246", "Ga -2.504 -1.451 2.276", "Ga -0.005 2.894 2.276", "Ga 2.509 -1.443 2.276", "O -3.463 -0.005 1.429", "O 1.727 3.002 1.429", "O 1.736 -2.997 1.429", "Ga 0.000 0.000 -3.885", "O 0.758 1.575 3.679", "O -1.744 -0.131 3.679", "O 0.985 -1.445 3.679"]}, "lattice_strain": {"method": "r²SCAN in VASP 6.6.1 (our patched build): the doped cell's stress, less the undoped cell's and corrected for the plane waves' cutoff and the forces left on its atoms, over the host's stiffness. This is the strain that would free the cell, to first order, averaged over the dopant's orientations. It includes the free carriers' own effect. The bands below are at the undoped lattice, and the gap's further change is the undoped host's under this strain, in r²SCAN.", "known_error": "Against measured lattices, for 17 dopants in Si, Ge, diamond, GaAs, GaSb and two oxides, the median error in the strain over the dopants' density was 0.25 Å³, or 9%, with every sign right, which passed our check. In those oxides, Nb's in SrTiO₃ was 1% too large, and Sn's in In₂O₃ 37% too small. It has no layered host.", "mean_linear_strain_percent": 0.29, "by_axis_percent": {"across c": 0.292, "along c": 0.286}, "linear_strain_over_the_dopants'_density_ang3": 4.47, "gap's_further_change_eV": -0.097}, "bands": {"method": "Each method is a self-consistent run in VASP 6.6.1 (our patched build) on the structure above, with a Gaussian smearing of 0.08 eV and no spin–orbit coupling. Our own script unfolds its orbitals by projecting them on the host's Bloch states. A doped cell's band edge is where most of the weight of the host's edge state has gone, so the dopant's own states may lie in the gap beyond it. Where the dopant splits degenerate states, an edge or valley is the mean of those that fold onto one k-point of the cell. Changes are from the same cell with no dopant, and an edge's own shift is against the mean potential at the cores of the host's atoms beyond the dopant's neighbours. A share on an atom is that of the weight within all the atoms' spheres. Carriers count as free where over half of their orbital (or 35%, if that gives a whole number of them) lies on the host's few states nearest the edge, or nearly all on its nearest dozen, and the edge itself holds some. Two filled orbitals that share one such state evenly count as one. The plane waves reach 430 eV, with the PAW files Ga_d_GW, Hf_pv and O_GW. The undoped host's Fermi surface for that many carriers comes from fine k-meshes of its primitive cell, in the same method, at 0 K, and gives the rigid bands' values. The unfolded band's shift and slope at one pair of k-points then give the values with the dopant, and those with the same carriers in a uniform background in its place. Those points lie away from the array's Bragg planes, on HSE06's surface for the nearest of 0.5, 1, 2 or 3 carriers in the cell. An ordered array also slows an orbital just by mixing in the host's states that it folds nearby, as a random alloy wouldn't. So the slope is divided by that which the same mixture of up to 14 of the nearest would have in the rigid bands. The Fermi level and the edges keep the array's repulsion between those states, except among nearly level ones, whose mean is taken. The optical mass is ne²/ε₀ωp², with ωp unscreened, so a measured plasma edge lies lower by about √ε∞. It has no enhancement by phonons. None of these functionals has the carriers' dynamical screening, which narrows a real doped crystal's gap, and only the hybrid has part of their exchange. The array folds host states near the conduction edge onto each other, and the dopant's self-consistent potential mixes them. The scattering potential is the root-mean-square matrix element between those that first become nearly level, about 1.04 eV from the edge and 0.59 Å⁻¹ apart, times the cell's volume. Where a second band is nearly level at the same wavevector, the mean includes the element with it too, which may be zero by symmetry. In the Born approximation the rate of scattering between them goes as its square. It isn't a mobility, and says nothing of scattering between other states. It's left out where the dopant mixes them strongly with further levels. Levels are from the doped cell's valence edge, and their ranges are over the k-points that were run. The dopant's own are the states with over a quarter of their weight on it, within the energies that were looked at.", "known_error": "The masses missed our check against measured plasma energies: for 10 pairs of host and dopant, HSE06's median error was 32%, and the meta-GGAs' 19 to 34%. In HSE06, Mo in In₂O₃ got no mass, and counts as a miss. P in Ge was within 1%, Sn in In₂O₃ about 10% too light, C in GaAs 45% too heavy, and Nb in SrTiO₃ 65% too light. Two labs' masses for Al in ZnO themselves differ by a factor of 1.8. The rise of the absorption edge, or of the Fermi level over the valence edge, missed our check: for 10 donors in oxides and GaN, HSE06's was always above the measured one, by a median of 0.24 eV, or 82%, and the meta-GGAs' by 0.23 to 0.29 eV. It had the right order in 39 of the 41 pairs of one lab's samples that differ by over 0.05 eV. The gap's narrowing by carriers missed our check: for Si in β-Ga₂O₃ and Zn in GaAs, HSE06 gave only about 12% of that inferred from measurements, and the meta-GGAs about 5%. In our tests on F in ZnO and Al in Si, a cutoff of 620 eV with finer grids moved the meta-GGAs' change of gap, Fermi level and mass by at most 1%. For Al in 54 atoms of Si, a finer k-mesh moved HSE06's by 3%, 1% and under 1%. The array's shape matters. For 147 dopants in two shapes of cell, scaled to one concentration, r²SCAN's change of gap differed by a median of 0.012 eV (28% of it), and for one in ten by over 0.04 eV, or more than its own size. Between two shapes of cell, for 120 donors and acceptors in r²SCAN, the dopant's effect on the Fermi level differed by a median of 0.006 eV (2% of its depth), and for one in ten by over 0.04 eV (9%). Its effect on the mass differed by under 4% of the mass for nine in ten.", "r²SCAN, a meta-GGA": {"k_mesh": "3×3×3, through Γ", "spin": "It was run without spin.", "outcome": "Each dopant gives 1 free electron to the host's conduction band, or 6.5×10²⁰ cm⁻³.", "undoped_gap_eV": 3.513, "gap_change_eV": 0.049, "conduction_edge": {"shift_eV": 0.021, "weight_kept_percent": 99, "on_the_dopant_percent": 0.3}, "valence_edge": {"shift_eV": -0.028, "weight_kept_percent": 97, "on_the_dopant_percent": 0.0}, "free_electrons": {"with_the_dopant": {"fermi_level_above_the_conduction_edge_eV": 0.871, "fermi_level_above_the_valence_edge_eV": 4.433, "optical_mass_in_electron_masses": 0.377, "unscreened_plasma_energy_eV": 1.54}, "undoped_in_a_uniform_background": {"gap_change_eV": -0.009, "fermi_level_above_the_conduction_edge_eV": 0.885, "optical_mass_in_electron_masses": 0.373, "unscreened_plasma_energy_eV": 1.55}, "undoped_with_rigid_bands": {"fermi_level_above_the_conduction_edge_eV": 0.883, "optical_mass_in_electron_masses": 0.373, "optical_mass_by_axis": {"across c": 0.368, "along c": 0.384}, "unscreened_plasma_energy_eV": 1.55, "states_at_the_fermi_level_per_eV_cm3": 1.3e+21}, "rigid_bands'_change_with_spin_orbit_coupling": {"fermi_level's_depth_eV": 0.0, "optical_mass_percent": 0}}, "band_at_the_fermi_surface": {"slope_over_the_undoped_band's": 0.99, "with_only_the_seven_nearest_put_down_to_the_array": 0.99, "with_the_array's_own_slowing": 0.99, "weight_kept_percent": 99, "on_the_dopant_percent": 0.3, "on_the_replaced_atom_when_undoped_percent": 0.8}, "scattering_potential_for_electrons_eV_ang3": 21.0, "dopant's_own_levels": [{"shell": "d", "lies": "in the conduction band", "mean_eV": 6.08, "range_eV": [5.9, 6.24], "filled_percent": 0, "on_the_dopant_percent": 54}], "energies_looked_at_eV": [-1.2, 7.1]}, "TASK, a meta-GGA made for band gaps": {"k_mesh": "3×3×3, through Γ", "spin": "It was run without spin.", "outcome": "Each dopant gives 1 free electron to the host's conduction band, or 6.5×10²⁰ cm⁻³.", "undoped_gap_eV": 4.573, "gap_change_eV": 0.04, "conduction_edge": {"shift_eV": 0.012, "weight_kept_percent": 99, "on_the_dopant_percent": 0.3}, "valence_edge": {"shift_eV": -0.029, "weight_kept_percent": 97, "on_the_dopant_percent": 0.0}, "free_electrons": {"with_the_dopant": {"fermi_level_above_the_conduction_edge_eV": 0.812, "fermi_level_above_the_valence_edge_eV": 5.425, "optical_mass_in_electron_masses": 0.392, "unscreened_plasma_energy_eV": 1.51}, "undoped_in_a_uniform_background": {"gap_change_eV": -0.018, "fermi_level_above_the_conduction_edge_eV": 0.825, "optical_mass_in_electron_masses": 0.386, "unscreened_plasma_energy_eV": 1.52}, "undoped_with_rigid_bands": {"fermi_level_above_the_conduction_edge_eV": 0.822, "optical_mass_in_electron_masses": 0.387, "optical_mass_by_axis": {"across c": 0.381, "along c": 0.401}, "unscreened_plasma_energy_eV": 1.52, "states_at_the_fermi_level_per_eV_cm3": 1.4e+21}}, "band_at_the_fermi_surface": {"slope_over_the_undoped_band's": 0.99, "with_only_the_seven_nearest_put_down_to_the_array": 0.99, "with_the_array's_own_slowing": 0.99, "weight_kept_percent": 99, "on_the_dopant_percent": 0.3, "on_the_replaced_atom_when_undoped_percent": 0.9}, "scattering_potential_for_electrons_eV_ang3": 23.0, "dopant's_own_levels": [{"shell": "d", "lies": "in the conduction band", "mean_eV": 6.92, "range_eV": [6.78, 7.08], "filled_percent": 0, "on_the_dopant_percent": 58}], "energies_looked_at_eV": [-1.2, 8.1]}, "LAK, a meta-GGA made for gaps and bonding": {"k_mesh": "3×3×3, through Γ", "spin": "It was run without spin.", "outcome": "Each dopant gives 1 free electron to the host's conduction band, or 6.5×10²⁰ cm⁻³.", "undoped_gap_eV": 3.834, "gap_change_eV": 0.05, "conduction_edge": {"shift_eV": 0.022, "weight_kept_percent": 99, "on_the_dopant_percent": 0.3}, "valence_edge": {"shift_eV": -0.028, "weight_kept_percent": 97, "on_the_dopant_percent": 0.0}, "free_electrons": {"with_the_dopant": {"fermi_level_above_the_conduction_edge_eV": 0.852, "fermi_level_above_the_valence_edge_eV": 4.736, "optical_mass_in_electron_masses": 0.38, "unscreened_plasma_energy_eV": 1.53}, "undoped_in_a_uniform_background": {"gap_change_eV": -0.006, "fermi_level_above_the_conduction_edge_eV": 0.865, "optical_mass_in_electron_masses": 0.376, "unscreened_plasma_energy_eV": 1.54}, "undoped_with_rigid_bands": {"fermi_level_above_the_conduction_edge_eV": 0.864, "optical_mass_in_electron_masses": 0.376, "optical_mass_by_axis": {"across c": 0.37, "along c": 0.388}, "unscreened_plasma_energy_eV": 1.54, "states_at_the_fermi_level_per_eV_cm3": 1.3e+21}}, "band_at_the_fermi_surface": {"slope_over_the_undoped_band's": 0.99, "with_only_the_seven_nearest_put_down_to_the_array": 0.99, "with_the_array's_own_slowing": 0.99, "weight_kept_percent": 99, "on_the_dopant_percent": 0.3, "on_the_replaced_atom_when_undoped_percent": 0.9}, "scattering_potential_for_electrons_eV_ang3": 21.0, "dopant's_own_levels": [{"shell": "d", "lies": "in the conduction band", "mean_eV": 6.32, "range_eV": [6.18, 6.53], "filled_percent": 0, "on_the_dopant_percent": 58}], "energies_looked_at_eV": [-1.2, 7.4]}, "no_result": {"HSE06": "It wasn't run in this cell."}, "agreement": "The methods agree on the number of free carriers. At the undoped lattice the gap widens in r²SCAN, TASK and LAK. Against the rigid bands', the optical mass changes by no more than 8% in r²SCAN, TASK and LAK."}, "run_times": ["PBEsol relaxation of a doped cell in VASP, 6 runs (80 atoms): 210 to 554 s each on 16 vCPUs (AMD EPYC, Intel Xeon).", "r²SCAN relaxation of a doped cell in VASP, 4 runs (80 to 160 atoms): 1,703 to 6,928 s each on 32 vCPUs (AMD EPYC, Intel Xeon).", "r²SCAN bands of the doped cell in VASP (160 atoms): 1,421 s on 32 vCPUs (AMD EPYC).", "r²SCAN bands of the undoped cell in VASP (160 atoms): 2,200 s on 32 vCPUs (AMD EPYC).", "r²SCAN bands of the undoped cell with carriers in a uniform background in VASP (160 atoms): 1,874 s on 32 vCPUs (Intel Xeon).", "TASK bands of the doped cell in VASP (160 atoms): 3,062 s on 32 vCPUs (Intel Xeon).", "TASK bands of the undoped cell in VASP (160 atoms): 2,181 s on 32 vCPUs (AMD EPYC).", "TASK bands of the undoped cell with carriers in a uniform background in VASP (160 atoms): 2,234 s on 32 vCPUs (AMD EPYC).", "LAK bands of the doped cell in VASP (160 atoms): 5,078 s on 32 vCPUs (Intel Xeon).", "LAK bands of the undoped cell in VASP (160 atoms): 1,767 s on 32 vCPUs (AMD EPYC).", "LAK bands of the undoped cell with carriers in a uniform background in VASP (160 atoms): 1,896 s on 32 vCPUs (Intel Xeon).", "r²SCAN stress of the doped cell in VASP (160 atoms): 3,527 s on 32 vCPUs (AMD EPYC).", "r²SCAN stress of the undoped cell in VASP (160 atoms): 3,319 s on 32 vCPUs (AMD EPYC)."]}